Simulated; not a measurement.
{"formula": "Sn5(BF4)F9", "space_group": "P2_1/c", "property": "point defect", "of": {"defect": "Si on B's site"}, "method": {"name": "HSE06 supercell at one k-point, with the atoms held where r²SCAN+rVV10 left them after a search in PBEsol, and corrected for its size", "program": "VASP 6.6.1, with our DFT code for the band gap and the permittivities, and pydefect 0.10.1 for the correction"}, "notes": ["Charges from +1 to −3 were calculated, in a supercell of 152 atoms whose images lie 13.8 Å apart. There, at one mean-value k-point, away from Γ, VASP relaxed 18 defect structures with PBEsol, and then, with r²SCAN+rVV10, the best at each charge that the defect held. A relaxation stops, often at its first step in the second functional, once it is predicted to gain under 4 meV more in the first or 8 meV in the second, and that gain is counted. One that runs out of steps may have up to 50 meV left. The size correction (after Kumagai and Oba) uses a static permittivity of 10.8 to 17.4 by axis.", "Only the nearest neighbours are listed, so longer bonds may be left out.", "The remaining notes are on the crystal's structure and ground state.", "The gap of a halide in r²SCAN+rVV10 is typically 25 to 35% too narrow, by our tests."], "caution": "Some of these results are doubtful; see the notes after them.", "structure": {"cell": {"a": 13.453, "b": 7.546, "c": 13.801, "beta": 119.36}, "sites": [["Sn", "4e", 0.0517, 0.109, 0.3423], ["Sn", "4e", 0.1251, 0.5961, 0.5054], ["Sn", "4e", 0.2348, 0.084, 0.6811], ["Sn", "4e", 0.2982, 0.6096, 0.8183], ["Sn", "4e", 0.3791, 0.16, 0.9984], ["B", "4e", 0.4237, 0.6989, 0.1328], ["F", "4e", 0.0132, 0.1396, 0.9541], ["F", "4e", 0.078, 0.0908, 0.6834], ["F", "4e", 0.1179, 0.0162, 0.5026], ["F", "4e", 0.1452, 0.6229, 0.8242], ["F", "4e", 0.1934, 0.0307, 0.1639], ["F", "4e", 0.2017, 0.6952, 0.176], ["F", "4e", 0.2266, 0.1545, 0.0014], ["F", "4e", 0.2713, 0.1677, 0.3666], ["F", "4e", 0.3038, 0.5249, 0.3711], ["F", "4e", 0.3645, 0.6373, 0.6088], ["F", "4e", 0.3555, 0.5749, 0.0509], ["F", "4e", 0.445, 0.6388, 0.2362], ["F", "4e", 0.4741, 0.2244, 0.3688]], "relaxed_in": "r²SCAN+rVV10", "starting_structure": "a calculated one from the Materials Project"}, "values": {"host_band_gap_eV": 4.92, "stable_charges": null, "transition_levels": [{"charges": "+1/-1", "above_valence_band_eV": null, "below_conduction_band_eV": null}, {"charges": "-1/-3", "above_valence_band_eV": null, "below_conduction_band_eV": null}]}, "ground_state": {"method": "r²SCAN+rVV10", "program": "our DFT code", "energy_above_hull_meV_per_atom": 0, "magnetic_order": "none"}, "notes_on_the_results": {"notes": ["VASP then ran HSE06 on six of the defect's structures and on the perfect cell, with the atoms held. Those are the states that were stable in r²SCAN or might become so, and the hybrid hasn't tested any other charge. The valence-band top is the perfect cell's highest level, moved by r²SCAN's step from its k-point to the true top, and the gap of 4.9 eV is HSE06's by our DFT code. These values leave out spin–orbit coupling, which narrows the ground state's gap by 0.03 eV.", "The study in r²SCAN has these doubts. At a charge of −1, but for the move of the conduction-band bottom to HSE06's, electrons are bound hardly more deeply than in the perfect crystal, if at all, and may lie on the host. So that charge isn't counted. At a charge of −3, but for the move of the conduction-band bottom to HSE06's, electrons are bound hardly more deeply than in the perfect crystal, if at all, and may lie on the host. So that charge isn't counted. Whether a charge more negative than +1 is stable isn't known, since that turns on an energy that this method can't give. The hybrid ran only on its structures, so a level beside a charge of −1 and −3 isn't settled here either.", "As the Fermi level rises through the gap, the defect's charge seems to go from +1 to −1, then −3. (+1/−1) isn't settled, and came out 3.45 eV above the valence-band top and 1.48 eV below the conduction-band bottom. It takes more than one electron at once (negative U), and there the charge 0 lies 0.60 eV higher. (−1/−3) isn't settled, and came out 3.85 eV above the valence-band top and 1.07 eV below the conduction-band bottom. It takes more than one electron at once (negative U), and there the charge −2 lies 0.33 eV higher.", "Counting from the valence-band top, the study from r²SCAN+rVV10's energies, in the same gap, has (+1/−1) at 3.26 eV; (−1/−3) at 3.75 eV. Not all of that study's levels are settled.", "At a charge of +1, it has 5 F at 1.61 to 1.69 Å, where B had 4 F at 1.39 to 1.42 Å, and lies 0.3 Å off the site, and 2 F atoms have moved 1.2 to 1.6 Å off their sites. At a charge of −1, it has 4 F at 1.65 to 1.76 Å, where B had 4 F at 1.39 to 1.42 Å, and lies 0.6 Å off the site, and one F atom has moved 1.4 Å off its site. At a charge of −3, it has 4 F at 1.65 to 1.79 Å, where B had 4 F at 1.39 to 1.42 Å, and lies 0.6 Å off the site, and 3 F atoms have moved 1.4 to 1.8 Å off their sites.", "At a charge of −3 at least one starting structure didn't settle, or rearranged the whole cell, and is left out.", "HSE06 often makes so wide a gap too narrow, by a few tenths of an eV or, in the widest, by over 2 eV, so levels may lie further from one edge or both than is given, and one just inside the true gap may be missed.", "The remaining notes are on the crystal's structure and ground state.", "The crystal's relaxation moved far from the starting structure."], "on_the_method": {"known_error": "Twenty donors' levels were 0.13 eV from measured ones on average, but the eight deeper than 0.1 eV were 0.3 off and the worst 1.2."}}, "run_times": {"this_property": ["Our DFT code, r²SCAN single point, 2 runs (76 atoms): 9 s (9 k-points) and 35 s (45 k-points) on 16 vCPUs (AMD EPYC).", "Our DFT code, r²SCAN single point with band energies, 4 runs (76 atoms): from 26 s (24 k-points, bands at 4 k-points) to 70 s (9 k-points, bands at 52 k-points) on 16 vCPUs (AMD EPYC), summing to 3.1 min.", "Our DFT code, HSE06 single point with band energies (76 atoms, 9 k-points, bands at 3 k-points): 11 min on 32 vCPUs (AMD EPYC).", "Our DFT code, r²SCAN DFPT Γ-point phonons, permittivity and Born charges with their ground state (76 atoms, 9 k-points, further k-points of its own for the field's response): 6.0 min on 16 vCPUs (AMD EPYC).", "pydefect, finite-size charge corrections, 37 runs: 2 to 4 s each on 4 vCPUs, summing to 99 s.", "Its runs, timed or not, include those on the perfect crystal, and the semilocal search for the defect's structures."]}}